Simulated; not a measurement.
{"formula": "Ba4HfTi3O12", "space_group": "I4mm", "property": "a calculation that gave no result", "of": {"calculation": "a search for hops in a learned potential", "settings": {"ion": "O", "by": "interstitial"}}, "method": {"name": "a search for hops in a learned potential, for the crystal as relaxed in r²SCAN", "program": "UPET 0.3.1, and the DFT code"}, "notes": ["The remaining notes are on the crystal's structure and ground state.", "The gap in r²SCAN is typically 20 to 30% too narrow, by our tests."], "caution": "Some of these results are doubtful; see the notes after them.", "structure": {"cell": {"a": 8.061, "c": 8.185}, "sites": [["Ba", "8c", 0.2493, 0.2493, 0], ["Hf", "2a", 0, 0, 0.2527], ["Ti", "2a", 0, 0, 0.7507], ["Ti", "4b", 0, 0.5, 0.2377], ["O", "2a", 0, 0, 0.0001], ["O", "2a", 0, 0, 0.5129], ["O", "4b", 0, 0.5, 0.0154], ["O", "8d", 0.2496, 0, 0.7557], ["O", "8d", 0.2574, 0, 0.2584]], "relaxed_in": "r²SCAN", "starting_structure": "an ordered model of a disordered alloy, made by putting other elements into a structure from the Materials Project or the Crystallography Open Database and relaxing it with the learned potential PET-OMat"}, "ground_state": {"method": "r²SCAN", "program": "dft", "energy_above_hull_meV_per_atom": 8, "magnetic_order": "none"}, "notes_on_the_results": {"notes": ["No barrier is given for interstitial O, since the search in the learned potential failed to reach the saddle of a hop that may decide the barrier, and a second search, in PET-OMat, gave no sound path either. So DFT had no sound path to calculate. The search ran in the learned potential PET-MAD, in a supercell of 80 atoms that repeats every 11.4 Å, with the crystal's lattice held. The interstitial and its saddles were then relaxed again in a cell of 320 atoms (16.1 Å), whose energies are given. The potential has no notion of charge. In PET-MAD the perfect supercell is slightly unstable: relaxed from small random shifts, its atoms end up to 0.14 Å from their sites, and its energy falls by 4.5 meV per atom, or 0.36 eV in all. The hops are those of the distorted supercell, with one of each kind standing for the rest. The interstitial can rest in several forms. Form A is at (0.08, 0.50, 0.06), with 1 Ti at 1.96 Å and 1 O at 1.44 Å. Form B, which is as low, is at (0.00, 0.42, 0.94), with 1 Ti at 1.96 Å and 1 O at 1.44 Å. Form C, which is 0.05 eV higher, is at (0.00, 0.31, 0.84), with 1 Ti at 1.95 Å and 1 O at 1.44 Å. Form D, which is 0.05 eV higher, is at (0.31, 0.41, 0.25), with 1 Ti at 1.94 Å and 1 O at 1.44 Å. Energies are counted from the interstitial's lowest form. The interstitial's lowest hops are one from form A to form B, in which 2 atoms move together, by 0.86 and 0.76 Å, with its saddle at 0.28 eV; one from form C to form D, in which 2 atoms move together, by 0.86 and 0.85 Å, at 0.38 eV; one from form A to form C, in which 2 atoms move together, by 2.09 and 0.85 Å, at 0.43 eV; one from form B to form B, in which 2 atoms move together, by 0.86 and 0.86 Å, at 0.49 eV; one from form D to form D, in which 2 atoms move together, by 0.86 and 0.86 Å, at 0.50 eV. Of 21 candidate hops, 9 were followed to a saddle. As the potential relaxes them, without DFT, the hops that it followed to a saddle cross the crystal along c at 0.83 eV, which is at best an upper limit. That figure doesn't count as a value. Halfway along, and roughly relaxed by the potential in the smaller cell, 4 hops whose saddles weren't reached lie at 0.21 eV, 0.23 eV, 0.24 eV and 0.27 eV. The search broke down there, so that is no result. 3 of their bands had their highest images at 20.99 eV, 82.79 eV and 12.01 eV when given up, which is no result either. The search was then repeated with PET-OMat as the potential. As the potential relaxes them, without DFT, the hops that it followed to a saddle cross the crystal along a, or along a like direction in a separate row at 0.64 eV, which is at best an upper limit. That figure doesn't count as a value. Halfway along, and roughly relaxed by the potential in the smaller cell, 3 hops whose saddles weren't reached lie at 0.25 eV, 0.27 eV and 0.27 eV. The search broke down there, so that is no result. 2 of their bands had their highest images at 8.29 eV and 8.15 eV when given up, which is no result either. Every barrier, place, length and energy here, but the perfect crystal's, comes from structures that the learned potential relaxed and DFT didn't. Fixed settings of the search for hops, unless a run says otherwise: BFGS relaxes the defect's forms to 0.015 eV/Å or for 150 steps, whichever comes first. A band starts with 5 to 9 images between its ends, and has springs of 1 eV/Å² and the improved tangent. FIRE moves it to 0.3 eV/Å or for 25 steps, and then, with its top image climbing and looser limits for the others, to 0.04 eV/Å or for 80 steps. A band that passes a resting place is split there. A top image that hasn't settled is then moved on its own, by BFGS. A hop is given up if its ends relax to other places, if over 0.12 eV/Å is left on its top image, or if an atom jumps over 2.2 Å between images. In a larger cell BFGS relaxes each form and saddle to 0.01 eV/Å or for 110 steps, with a saddle kept from moving along its band. Any band still running 120 minutes into the search is stopped, and so is any relaxation at 180 minutes. Within one search, any second potential only recalculates the energies, with no atom moved, and its figures aren't given here.", "In hindsight, the atoms don't move in step in the hop whose moves are 2.09 and 0.85 Å, though they're said to move together. At the top of its path, at least one of them has under a third of the fastest one's pace, for the length of its move."]}, "run_times": {"this_calculation": ["The learned potential PET-MAD, relaxations and nudged elastic bands for an interstitial's hops (81 atoms, at least 9 paths, minima and saddles relaxed again with 321 atoms): 59 min on 16 vCPUs (Intel Xeon).", "The learned potential PET-OMat, relaxations and nudged elastic bands for an interstitial's hops (81 atoms, at least 14 paths, minima and saddles relaxed again with 321 atoms): 72 min on 16 vCPUs (Intel Xeon).", "Together these used 35 vCPU-hours."]}}